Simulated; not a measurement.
{"formula": "CoGe", "space_group": "P6/mmm", "property": "optical response and colour of a metal", "method": {"name": "r²SCAN", "program": "dft", "known_error": "In our tests on 21 metals, its reflectance near 633 nm missed the measured one by 4 percentage points in the median, but by 19 to 28 in copper, TiN and AuAl₂, and in an earlier test by 38 in VN."}, "notes": ["The spectrum is that of independent particles, without local fields or spin–orbit coupling. The free electrons' damping isn't calculated, but taken as 0.1 eV. The transitions between bands are smeared by 0.1 eV, and their lifetimes, which would smooth peaks and dips, are left out.", "A reflectance is a flat surface's at normal incidence, and the colour is that of its mirror reflection in daylight. They and ε are means over polarisations. The film is free-standing and has that mean ε, and the sunlight is AM1.5G. The sphere is far smaller than the wavelength, and a value for a range is a mean over photon energy. The dip is the lowest clear local minimum from 390 to 750 nm, and its place is only rough.", "The lowest plasmon is taken as the first energy at which ε₁ rises through zero with an ε₂ under 2, or under 5 if that zero is sharp. The strongest peak of energy loss can lie far higher. Over 8 eV ε₁ often grazes zero, so the plasmon can be many eV wide, and another zero could have counted. Its energy hasn't been tested against measurement.", "The remaining notes are on the crystal's structure and ground state.", "r²SCAN puts the magnetic metals Cr, Fe and Co too low in energy beside many of their compounds, so one that has been made can seem unstable, most of all where that element is among its competing phases."], "caution": "Some of these results are doubtful; see the notes after them.", "structure": {"cell": {"a": 4.929, "c": 3.838}, "sites": [["Co", "3f", 0.5, 0, 0], ["Ge", "1a", 0, 0, 0], ["Ge", "2d", "1/3", "2/3", 0.5]], "relaxed_in": "r²SCAN", "starting_structure": "a calculated one from the Alexandria database"}, "values": {"unscreened_plasma_energy_of_free_electrons_eV": 5.05, "least_unscreened_plasma_energy_over_polarisations_eV": 2.33, "polarisation_of_plasmon_and_onset": "along c", "lowest_plasmon_eV": 18.88, "interband_onset_eV": null, "reflectance_percent": {"450 nm": 40, "550 nm": 46, "633 nm": 59, "650 nm": 59}, "permittivity_at_633_nm": {"ε1": -2.3, "ε2": 17}, "dip_in_reflectance": {"wavelength_nm": 480, "reflectance_percent": 37}, "interband_ε2": {"0.5 eV": 13, "0.75 eV": 14, "1 eV": 14, "1.25 eV": 17, "1.5 eV": 26, "2 eV": 15, "3 eV": 9.8, "5 eV": 13}, "plasmonic_quality_−ε1/ε2_at_633_nm": 0.14, "colour_CIELAB": {"L*": 75, "a*": 8, "b*": 10, "C*": 13}, "sunlight_absorbed_by_an_opaque_piece_percent": 44, "daylight_through_a_10_nm_film_percent": 38, "width_of_hyperbolic_range_eV": 0.65, "absorption_of_a_small_sphere_in_water_um2_per_um3": {"400 to 700 nm": 18, "700 to 1350 nm": 3.2}, "mean_interband_ε2_from_800_to_2500_nm": 17}, "ground_state": {"method": "r²SCAN", "program": "dft", "energy_above_hull_meV_per_atom": 42, "magnetic_order": "none"}, "notes_on_the_results": {"notes": ["The free electrons' plasma energy is 5.05 eV (2.3 across c and 8.1 along c). The plasmon is given for light polarised along c, where the crystal conducts best. That polarisation's ε₁ first rises through zero at 3.03 eV, but with an ε₂ of 6.4 that is too damped to count as a plasmon. The lowest zero that is sharp, or has little loss, is the plasmon at 18.88 eV.", "Up to 8 eV, the mean ε₂ of the transitions between bands has local peaks of 29 at 1.4 eV and 18 at 4.1 eV. For light polarised along c, the ε₂ of the transitions between bands is already over 1 at 0.3 eV, the lowest energy that is looked at, so no onset is given. A clear window, in which it stays under 1 just above the plasmon, is looked for only where the plasmon lies under 5 eV.", "At 633 nm, by axis, ε is 1.3 + 21i across c and −9.6 + 8.5i along c. Depending on the polarisation, it reflects 53% across c and 69% along c, a contrast of 15 points by the unrounded values.", "Between 0.5 and 5 eV, a small sphere of it in water absorbs with its most prominent peak at 2.96 eV, where its cross-section for each volume is 24 μm² per μm³ and ε is −1.1 + 6.4i for the polarisation that absorbs most. By 5 eV that cross-section has risen further, to 36. The sphere's plasmon needs ε₁ near −3.5 and a small ε₂.", "From 0.68 eV to 1.33 eV the crystal is hyperbolic: ε₁ is negative for one polarisation and positive for another, and in both larger in size than ε₂. The loss matters least at 1.12 eV, where ε is 24 + 12i across c and −40 + 20i along c. Its lower end is set by the positive ε₁, and just beyond it ε is 16 + 16i across c. Its upper end is set by the positive ε₁, and just beyond it ε is 32 + 34i across c.", "Its free electrons move almost only along one direction. Such a metal often opens a gap by a Peierls distortion, which needs a larger cell or less symmetry than the relaxation allows.", "The remaining notes are on the crystal's structure and ground state.", "The crystal lies 42 meV per atom above another structure of this formula, one built by analogy with a form of NiGe, in space group Pnma."]}, "run_times": {"this_property": ["r²SCAN single point with independent-particle optics (6 atoms, 891 k-points, 90 bands, k·p interpolation between the k-points): 61 s on 4 vCPUs (AMD EPYC)."]}}